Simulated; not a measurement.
{"formula": "Ba2LaInTe5", "space_group": "Cmc2_1", "property": "surface energy and band edges", "of": {"face": "(0 1 0)", "termination": "LaTe, with Te at 0.42 Å beneath it as cut"}, "method": {"name": "r²SCAN+rVV10 on a slab, with HSE06 for the band edges that are marked so", "program": "dft", "known_error": "In our tests on ten faces, ionisation energies were on average 0.4 eV off in HSE06 and 0.8 in r²SCAN, and up to 1.1 and 1.7 too low (MgO), and seven faces' affinities 0.3 and 0.4 eV off on average, and up to 0.9 and 1.2; the surface energy is untested."}, "notes": ["The band edges are the crystal's own, and leave out the face's states in the gap.", "The cut breaks 6.1 Ba–Te (3.60 to 3.86 Å) and 3.0 La–Te (3.13 Å) bonds per nm², for the two new faces together.", "The slab is bare and stoichiometric. A learned potential (PET-OMat) chose its cut and starting positions, from which r²SCAN+rVV10 relaxed it, with its middle held. A reconstruction may have been missed.", "The remaining notes are on the crystal's structure and ground state.", "Without spin–orbit coupling, a narrow gap in r²SCAN+rVV10 of a compound of Sb, Te, Hg or Tl can be too wide as well as too narrow.", "With spin–orbit coupling a gap in r²SCAN+rVV10 is usually too narrow, so it needn't be nearer the real one than the gap without."], "structure": {"cell": {"a": 4.631, "b": 20.497, "c": 14.202}, "sites": [["Ba", "4a", 0, 0.1173, 0], ["Ba", "4a", 0, 0.1267, 0.3629], ["La", "4a", 0, 0.2083, 0.664], ["In", "4a", 0, 0.4439, 0.2479], ["Te", "4a", 0, 0.0449, 0.6323], ["Te", "4a", 0, 0.2929, 0.0118], ["Te", "4a", 0, 0.3129, 0.3241], ["Te", "4a", 0, 0.3604, 0.6796], ["Te", "4a", 0, 0.496, 0.9203]], "relaxed_in": "r²SCAN+rVV10", "starting_structure": "a calculated one from the Alexandria database", "slab": {"atoms": 36, "thickness_A": 20.5, "surface_cell": {"a": 4.63, "b": 14.2, "gamma": 90.0}}}, "values": {"surface_energy_J_per_m2": 0.5, "ionisation_energy_eV": 4.97, "electron_affinity_eV": 3.97, "ionisation_energy_hse06_eV": 5.14, "electron_affinity_hse06_eV": 3.81, "gap_at_face_eV": 0.77, "filled_surface_states_above_valence_top_eV": 0.22, "tensile_surface_stress_averaged_over_directions_N_per_m": 0.5, "outer_atoms_move_out_from_slab_middle_A": {"Te": 0.09, "La": -0.21}}, "ground_state": {"method": "r²SCAN+rVV10", "program": "dft", "energy_above_hull_meV_per_atom": 0, "magnetic_order": "none"}, "notes_on_the_results": {"notes": ["The values leave out spin–orbit coupling, which takes the crystal's gap from 1.00 to 0.79 eV, and can move both band edges.", "Another cut of this face gives 0.44 J/m²."]}, "run_times": {"this_property": ["The learned potential PET-OMat, first guess at the structure, which DFT may not use (18 atoms): 9 s on 4 vCPUs (AMD EPYC).", "The learned potential PET-OMat, screening and relaxations of candidate slabs, 4 runs (at most 128 atoms): from 78 s (1 face) to 9.2 min (15 faces) on 16 vCPUs (AMD EPYC), summing to 14 min.", "r²SCAN+rVV10 relaxation in a fixed cell, 8 runs (cell with vacuum): from 26 s (18 atoms, 10 k-points, 6 steps) to 9.1 min (144 atoms, 4 k-points, 12 steps) on 16 vCPUs, summing to 29 min.", "r²SCAN+rVV10 single point, 4 runs (18 atoms, cell with vacuum): from 35 s (8 k-points) to 1.9 min (14 k-points) on 4 vCPUs, summing to 4.5 min.", "r²SCAN+rVV10 single point, 19 runs: from 18 s (18 atoms, 60 k-points) to 3.9 min (108 atoms, 8 k-points, cell with vacuum) on 16 vCPUs, summing to 28 min.", "r²SCAN+rVV10 single point (108 atoms, 24 k-points, cell with vacuum): 13 min on 32 vCPUs (Intel Xeon).", "r²SCAN+rVV10 single point with band energies, 4 runs (cell with vacuum): from 68 s (36 atoms, 14 k-points, bands at 18 k-points) to 12 min (144 atoms, 4 k-points, bands at 9 k-points) on 16 vCPUs (AMD EPYC), summing to 26 min.", "r²SCAN+rVV10 single point with band energies, 2 runs (18 atoms, bands at 1 k-point): 25 s (24 k-points) and 43 s (40 k-points) on 4 vCPUs (AMD EPYC).", "HSE06 single point with band energies (18 atoms, 24 k-points, bands at 1 k-point): 50 s on 32 vCPUs (Intel Xeon).", "HSE06 single point, 2 runs (18 atoms, 8 k-points, cell with vacuum): 61 to 72 s each on 16 vCPUs (AMD EPYC).", "Together these used 34 vCPU-hours.", "These runs were for 8 cuts of its faces together."]}}